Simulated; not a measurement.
{"material": "amorphous Hf₅₀Mg₅₀ oxide", "family": "amorphous high-κ oxides", "design": {"base": "Hf", "second": "Mg", "second_percent": 50, "third": null, "third_percent": 0, "fourth": null, "fourth_percent": 0, "nitrogen": 0}, "nominal_atomic_percent": {"Hf": 20.0, "Mg": 20.0, "O": 60.0}, "method": "One cell of this glass, which learned potentials quenched from the melt and DFT then relaxed. One cell's values scatter about the glass's. Springs kept the hot anions from pairing. So fast a quench leaves more disorder than a real glass has, and the composition may really crystallise or unmix. VASP then calculated the cells in r²SCAN+rVV10 at one k-point, without spin. A cell counts as relaxed if no force is over 0.15 eV/Å. A learned potential proposes how the ions follow a strain or a field, and directions in which it slides are pinned. That can leave one cell's modulus a fifth too high. The moduli are Voigt's averages, an upper bound. Neighbours are counted within 1.32 times the cation's usual distance to its three nearest anions, and their means are over the cations. The mean bond length averages each kind of bond's median. The formation energy is from the elements' crystals and molecules, whose runs had their own cutoff and k-meshes, with no correction. The electrons' responses are plain r²SCAN's. The spectrum is of independent electrons on a finer mesh, with the empty bands raised by HSE06's shift. Tauc's line is fitted where α is 30,000 to 200,000 per cm, and no gap is given where it ends well below the cells' lowest transitions. The index is at 633 nm, from ε∞ in a finite field, with that spectrum's dispersion.", "check_against_measurements": {"summary": "Against measurements on dense films and bulk glasses of oxides and oxynitrides, this method's mean error, and its root-mean-square error in a change, were: density 1% low and 5% (45 cases); Young's modulus 18% low and 21% (29 cases); index 1% high and 3% (34 cases); dielectric constant κ 3% low and 37% (76 cases); Tauc gap 13% low and 23% (31 cases, and 1 with no value). Over amorphous materials of all sorts, they were 1% high and 2% for 50 bond lengths, and 1% high and 13% for 53 coordination numbers. No formation energy or thermal conductivity was compared.", "properties": {"density": {"bar": "met", "least_change_taken_as_resolved": "12%"}, "Young's modulus": {"bar": "missed, with an error in a change of 21% (23% among films), against a bar of 11% and 64% for predicting no change", "least_change_taken_as_resolved": "26%"}, "refractive index": {"bar": "missed, with an error in a change of 4.1% among films, against a bar of 3.5% and 19% for predicting no change", "least_change_taken_as_resolved": "7%"}, "dielectric constant κ": {"bar": "missed, with an error in a change of 37% (45% among films), against a bar of 15% and 90% for predicting no change", "least_change_taken_as_resolved": "57%"}, "Tauc gap": {"bar": "missed, with an error in a change of 23%, against a bar of 9% and 39% for predicting no change", "least_change_taken_as_resolved": "26%"}, "mean bond length": {"bar": "missed, with an error in a change of 2.7% among films, against a bar of 2% and 22% for predicting no change", "least_change_taken_as_resolved": "4%"}, "mean coordination number": {"bar": "missed, with an error in a change of 13% (15% among films), against a bar of 10% and 69% for predicting no change", "least_change_taken_as_resolved": "17%"}}}, "atoms_in_the_cell": {"Hf": 20, "Mg": 20, "O": 60}, "density_g_per_cm3": 7.061, "youngs_modulus_gpa": 143.389, "mean_coordination": 5.5, "mean_bond_length_angstrom": 2.067, "formation_energy_ev_per_atom": -3.402, "bulk_modulus_gpa": 129.189, "shear_modulus_gpa": 54.52, "failures": [], "structure_from_the_learned_potential": {"cubic_cell_side_angstrom": 10.589, "positions_angstrom": {"Hf": [[2.286, 4.688, 7.763], [5.031, 4.69, 5.907], [1.437, 9.735, 6.229], [0.336, 8.806, 0.243], [8.5, 2.826, 2.544], [5.546, 2.202, 1.706], [3.108, 8.62, 9.243], [10.457, 4.228, 5.31], [4.495, 3.06, 9.149], [9.584, 4.123, 10.129], [2.893, 0.754, 0.493], [5.375, 8.825, 1.603], [8.713, 9.486, 7.446], [8.466, 8.902, 2.432], [7.646, 2.169, 7.356], [2.169, 7.386, 2.932], [1.135, 1.597, 8.157], [5.478, 7.609, 7.647], [8.936, 0.843, 10.465], [9.997, 7.648, 4.892]], "Mg": [[0.658, 3.081, 2.266], [9.55, 5.834, 2.259], [4.465, 5.668, 0.31], [0.558, 0.145, 2.891], [6.449, 5.257, 2.394], [2.573, 6.983, 5.921], [3.274, 4.522, 3.212], [5.635, 2.079, 4.858], [4.489, 0.409, 7.085], [7.145, 5.101, 8.737], [6.572, 9.624, 5.161], [4.999, 7.227, 4.028], [8.168, 7.827, 10.039], [10.163, 6.313, 7.768], [6.013, 0.115, 9.474], [7.485, 6.469, 5.425], [3.668, 10.404, 3.876], [9.481, 0.999, 5.201], [2.41, 2.332, 5.154], [1.64, 5.577, 0.043]], "O": [[5.6, 6.881, 1.682], [1.299, 3.063, 6.773], [2.789, 6.013, 1.609], [9.744, 9.523, 3.943], [3.932, 8.616, 3.113], [9.728, 10.266, 1.336], [8.099, 3.428, 8.818], [0.23, 4.76, 1.063], [8.117, 8.37, 5.802], [4.99, 0.333, 5.232], [1.466, 3.68, 4.001], [6.623, 9.32, 3.182], [1.443, 9.035, 1.931], [1.884, 0.392, 4.576], [10.408, 8.296, 6.908], [0.407, 6.549, 3.45], [1.515, 7.448, 9.91], [8.445, 7.151, 3.479], [10.149, 1.972, 9.256], [1.667, 10.187, 9.828], [6.437, 3.271, 6.183], [5.651, 1.664, 8.097], [5.691, 4.445, 9.805], [4.792, 1.529, 10.51], [2.571, 0.584, 7.124], [3.848, 3.458, 7.277], [10.477, 0.304, 6.911], [7.852, 0.515, 8.744], [3.816, 5.974, 7.023], [8.033, 4.564, 1.404], [7.105, 9.216, 0.571], [9.252, 2.792, 6.113], [6.729, 2.384, 3.349], [3.107, 4.707, 9.622], [9.308, 5.871, 5.906], [6.072, 5.593, 4.341], [9.54, 9.347, 9.43], [4.114, 3.314, 4.636], [2.548, 2.104, 9.519], [1.14, 5.708, 6.432], [1.52, 8.275, 4.836], [4.815, 4.052, 1.861], [9.685, 2.503, 0.935], [4.306, 0.79, 2.296], [8.783, 6.012, 9.335], [7.256, 8.3, 8.334], [9.887, 1.665, 3.438], [6.451, 5.867, 7.094], [9.392, 4.277, 3.606], [7.332, 1.555, 0.921], [9.419, 7.623, 1.057], [1.656, 1.472, 1.775], [3.999, 9.551, 0.308], [3.341, 6.209, 4.276], [5.368, 8.106, 5.737], [0.514, 4.799, 8.913], [7.824, 0.381, 6.141], [4.488, 7.192, 9.455], [2.618, 8.461, 7.291], [4.824, 9.56, 8.328]]}}, "structure_relaxed_by_dft": {"cubic_cell_side_angstrom": 10.566, "positions_angstrom": {"Hf": [[2.281, 4.688, 7.741], [5.028, 4.68, 5.886], [1.432, 9.701, 6.225], [0.332, 8.797, 0.244], [8.477, 2.819, 2.532], [5.534, 2.186, 1.71], [3.093, 8.604, 9.223], [10.44, 4.216, 5.296], [4.475, 3.059, 9.131], [9.56, 4.11, 10.108], [2.88, 0.753, 0.491], [5.364, 8.843, 1.608], [8.687, 9.461, 7.431], [8.458, 8.893, 2.436], [7.636, 2.167, 7.347], [2.169, 7.372, 2.922], [1.121, 1.591, 8.136], [5.438, 7.581, 7.62], [8.903, 0.829, 10.44], [9.984, 7.622, 4.888]], "Mg": [[0.647, 3.083, 2.273], [9.525, 5.824, 2.256], [4.443, 5.665, 0.309], [0.566, 0.154, 2.895], [6.424, 5.243, 2.375], [2.585, 6.963, 5.895], [3.262, 4.506, 3.197], [5.634, 2.062, 4.861], [4.475, 0.42, 7.074], [7.129, 5.1, 8.727], [6.55, 9.604, 5.152], [5.009, 7.201, 3.983], [8.151, 7.817, 10.02], [10.135, 6.3, 7.754], [5.987, 0.115, 9.449], [7.463, 6.465, 5.411], [3.655, 10.385, 3.871], [9.452, 0.981, 5.189], [2.41, 2.328, 5.141], [1.628, 5.562, 0.038]], "O": [[5.59, 6.891, 1.701], [1.301, 3.058, 6.751], [2.782, 6.006, 1.592], [9.736, 9.51, 3.952], [3.924, 8.602, 3.106], [9.721, 10.253, 1.346], [8.064, 3.42, 8.821], [0.224, 4.75, 1.065], [8.105, 8.355, 5.79], [4.968, 0.323, 5.228], [1.467, 3.676, 3.998], [6.619, 9.327, 3.181], [1.46, 9.036, 1.92], [1.877, 0.394, 4.577], [10.394, 8.276, 6.903], [0.409, 6.529, 3.44], [1.504, 7.432, 9.889], [8.424, 7.142, 3.477], [10.106, 1.957, 9.224], [1.655, 10.173, 9.792], [6.43, 3.261, 6.173], [5.637, 1.667, 8.084], [5.674, 4.445, 9.791], [4.771, 1.533, 10.491], [2.561, 0.561, 7.129], [3.838, 3.45, 7.25], [10.443, 0.297, 6.903], [7.821, 0.503, 8.719], [3.818, 5.967, 7.009], [8.01, 4.552, 1.398], [7.108, 9.213, 0.574], [9.242, 2.78, 6.11], [6.717, 2.342, 3.346], [3.093, 4.698, 9.6], [9.282, 5.852, 5.896], [6.071, 5.563, 4.318], [9.51, 9.335, 9.417], [4.115, 3.294, 4.611], [2.536, 2.112, 9.495], [1.137, 5.711, 6.404], [1.529, 8.254, 4.818], [4.8, 4.041, 1.854], [9.663, 2.488, 0.926], [4.309, 0.744, 2.279], [8.766, 6.002, 9.33], [7.233, 8.264, 8.314], [9.869, 1.667, 3.437], [6.437, 5.848, 7.075], [9.382, 4.266, 3.589], [7.307, 1.551, 0.914], [9.412, 7.609, 1.061], [1.666, 1.487, 1.786], [3.999, 9.541, 0.288], [3.35, 6.188, 4.257], [5.374, 8.064, 5.701], [0.509, 4.789, 8.885], [7.791, 0.381, 6.13], [4.466, 7.174, 9.444], [2.637, 8.424, 7.266], [4.816, 9.536, 8.298]]}}, "run_times": ["melt and quench on the learned potential PET-MAD-S 1.6 (with VASP's single points, to correct its pressure), 6 runs (100 atoms): 4,756 to 6,563 s each on 4 vCPUs (AMD EPYC).", "r²SCAN+rVV10 relaxation in VASP, 6 runs (100 atoms): 253 to 462 s each on 16 vCPUs (AMD EPYC, Intel Xeon).", "r²SCAN response to a field in VASP, 4 runs (100 atoms): 616 to 1,814 s each on 16 vCPUs (AMD EPYC, Intel Xeon).", "r²SCAN+rVV10 force constants in VASP, 4 runs (100 atoms): 693 to 1,079 s each on 16 vCPUs (AMD EPYC).", "r²SCAN+rVV10 elastic constants in VASP, 6 runs (100 atoms): 748 to 1,089 s each on 16 vCPUs (AMD EPYC, Intel Xeon).", "HSE06 levels in VASP, 4 runs (100 atoms): 142 to 311 s each on 16 vCPUs (AMD EPYC).", "r²SCAN optical spectrum in VASP, 4 runs (100 atoms): 419 to 803 s each on 16 vCPUs (AMD EPYC, Intel Xeon)."]}